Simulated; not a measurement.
{"formula": "Dy", "space_group": "P6_3/mmc", "property": "sound speeds, the Debye temperature, and rough estimates of the thermal conductivity", "method": {"name": "Christoffel's equation for sound, starting from the crystal as relaxed in PBE+D3", "program": "dft", "run_in": "PBE+D3", "by_quantity": ["Debye temperature, longitudinal speed of sound, transverse speed of sound: PBE+D3, from the elastic constants"], "in_general": "The elastic constants, from strained cells in the ground state's own method, give the speeds and the Debye temperature. Cahill's model gives the conductivity of a glass, and Slack's formula a rough one for the crystal, with no scattering calculated and the anharmonicity guessed from Poisson's ratio. In our test on 51 measured crystals, with r²SCAN's elastic constants, Slack's was typically off by a factor of 2.6, either way. The ground state's own program gives the stresses. Our own scripts fit the elastic constants to them, and apply the published formulas.", "caveats": ["Our PAW files hold the 4f electrons of Dy in the core, as those of a trivalent ion, so its 4f moments and levels are left out unless a method treats that shell by name."]}, "values": {"longitudinal_sound_speed_of_a_polycrystal_in_km/s": 2.93, "shear_sound_speed_of_a_polycrystal_in_km/s": 1.72, "Debye_mean_of_the_sound_speeds_in_km/s": 1.9, "highest_sound_speed_in_any_direction_in_km/s": 3.16, "lowest_sound_speed_in_any_direction_in_km/s": 1.68, "acoustic_impedance_of_a_polycrystal_in_MRayl": 26.1, "Debye_temperature_from_the_elastic_constants_in_K": 182, "least_lattice_thermal_conductivity_at_300_K_by_Cahill's_model_in_W/(m_K)": 0.36, "lattice_thermal_conductivity_at_300_K_by_Slack's_formula_in_W/(m_K)": null}, "structure": {"cell": {"a": 3.551, "c": 5.549}, "sites": [["Dy", "2c", "1/3", "2/3", 0.25]], "relaxed_in": "PBE+D3", "starting_structure": "a measured one from the Crystallography Open Database"}, "notes_on_the_results": {"notes": ["Sound, from the elastic constants by the DFT code's PBE+D3: in a polycrystal 2.93 km/s lengthwise and 1.72 in shear, from a bulk modulus of 41.5 GPa, a shear modulus of 26.2 GPa and a density of 8.91 g/cm³. Its acoustic impedance is 26.1 MRayl.", "The three waves' speeds in km/s are 2.87, 1.72 and 1.68 along a; 3.16, 1.68 and 1.68 along c. Over all directions they range from 1.68 to 3.16.", "Debye temperature: 182 K, from a mean speed of 1.90 km/s, which is over the single crystal's directions and weights the slowest waves most.", "Cahill's model gives 0.36 W/(m K) at 300 K for the conductivity that its lattice would have as a glass, which is roughly the least that it could have.", "In PBE+D3 it is a metal, whose electrons carry and scatter heat, so Slack's estimate is left out."]}, "run_times": {"this_calculation": ["PBE+D3 relaxation in a fixed cell for the elastic constants, 2 runs (2 atoms, 7,935 k-points, 1 step): 5 s each on 4 vCPUs (Intel Xeon).", "PBE+D3 relaxation in a fixed cell for the elastic constants, 2 runs (2 atoms, 7,935 k-points, 3 steps): 23 to 29 s each on 16 vCPUs (Intel Xeon).", "Together these used 15 vCPU-minutes."]}}